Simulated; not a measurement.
{"formula": "In2GaI5", "space_group": "Cm", "property": "orbital make-up of the electronic states", "method": {"name": "r²SCAN+rVV10, with Löwdin's projections of the states", "program": "our DFT code", "known_error": "In our tests on 61 crystals, our DFT code and VASP agreed within 0.05 eV on a centre and 1 point on a share nine times in ten, but another choice of orbitals often changes a share by 10 to 60% of itself, and typically moves a centre by 0.1 eV, or by 0.3 for an early metal's d and 0.7 for a metal's p."}, "notes": ["Our DFT code projects the states on free atoms' orbitals, made orthogonal by Löwdin's method, and our own script averages over energy, so counts and shares are approximate.", "A shell's centre is the mean energy of the middle 80% of its filled states, over all its element's atoms, and its marks are the means around their 10% and 90% points. Its count includes its share of the bonds, so a formally empty shell has one too.", "Energies are from the valence-band top, and states are counted down to −17 eV. A shell may have gaps between its marks, so its centre is a mean and needn't be a level. Weight in a distant band can pull a mark far out, and the centre too.", "The shares of the highest filled and the lowest empty state are means over any states that are degenerate with them. Those within 0.3 eV can differ, since a flatter band nearby can outweigh that state.", "The rest of the states lies in shells that aren't named, such as most elements' outer s, or in no orbital, as between the atoms.", "These states are calculated without spin–orbit coupling, which would split I 5p and In 5p.", "The remaining notes are on the crystal's structure and ground state.", "The gap of a halide in r²SCAN+rVV10 is typically 25 to 35% too narrow, by our tests."], "caution": "The crystal's structure or ground state is in some doubt; see the notes after the results.", "structure": {"cell": {"a": 9.624, "b": 11.325, "c": 8.072, "beta": 125.99}, "sites": [["In", "4b", 0, 0.1881, 0], ["Ga", "2a", 0.1544, 0, 0.6776], ["I", "2a", 0.3539, 0, 0.0745], ["I", "2a", 0.7631, 0, 0.0062], ["I", "2a", 0.8499, 0, 0.5806], ["I", "4b", 0.1987, 0.1868, 0.5387]], "relaxed_in": "r²SCAN+rVV10", "starting_structure": "a calculated one from the Alexandria database"}, "values": {"filled_shells": {"In 5s": {"electrons_per_atom": 1.9, "centre_eV": -2.8, "lower_mark_eV": -4.5, "upper_mark_eV": -0.3}, "In 5p": {"electrons_per_atom": 0.9, "centre_eV": null, "lower_mark_eV": null, "upper_mark_eV": -0.6}, "Ga 4s": {"electrons_per_atom": 1.1, "centre_eV": -7.66, "lower_mark_eV": -13.3, "upper_mark_eV": -5.9}, "Ga 4p": {"electrons_per_atom": 1.8, "centre_eV": null, "lower_mark_eV": null, "upper_mark_eV": -2.7}, "I 5p": {"electrons_per_atom": 5.2, "centre_eV": -2.14, "lower_mark_eV": -4.3, "upper_mark_eV": -0.7}}, "shares_within_0.3_eV_of_the_valence_band_top_percent": {"I 5p": 57, "In 5s": 35, "In 5p": 7, "the rest": 1}, "shares_within_0.3_eV_of_the_conduction_band_bottom_percent": {"I 5p": 42, "Ga 4s": 36, "In 5p": 12, "Ga 4p": 1, "the rest": 8}, "shares_of_the_highest_filled_state_percent": {"I 5p": 51, "In 5s": 41, "In 5p": 6, "Ga 4p": 1, "the rest": 1}, "shares_of_the_lowest_empty_state_percent": {"I 5p": 46, "Ga 4s": 42, "In 5p": 2, "Ga 4p": 1, "the rest": 9}}, "ground_state": {"method": "r²SCAN+rVV10", "program": "our DFT code", "energy_above_hull_meV_per_atom": 85, "magnetic_order": "none"}, "notes_on_the_results": {"notes": ["Part of In 5p lies far down, among the s bands, which pull its lower mark down to −12.3 eV, and can pull its centre too, which comes out at −3.25 eV, so neither is given as a value.", "Part of Ga 4p lies far down, among the s bands, which pull its lower mark down to −12.6 eV, and can pull its centre too, which comes out at −5.93 eV, so neither is given as a value.", "The remaining notes are on the crystal's structure and ground state.", "The crystal's relaxation moved far from the starting structure."]}, "run_times": {"this_property": ["Our DFT code, r²SCAN+rVV10 single point with density of states (8 atoms, 4×4×4 k-mesh, 9×9×9 k-mesh for the density of states): 89 s on 16 vCPUs (Intel Xeon)."]}}